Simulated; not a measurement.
{"formula": "CoP2O7", "space_group": "P-1", "property": "Bader charges", "method": {"name": "r²SCAN+U (U = 2.3 eV on Co), with Bader's analysis of the density", "program": "our DFT code", "known_error": "In our tests on over 100 crystals, our DFT code's and VASP's mean charges of an element differed by 0.01 e in the median, and by about 0.3 e at most, in perchlorates, where our DFT code's match a calculation with all the electrons."}, "notes": ["Sites are numbered by element in the order of the structure's list, and are given only where an element's atoms differ by 0.05 e or more.", "A Bader charge is not an oxidation state: in a salt it's usually smaller, and in an alloy it also counts how the atoms share the space.", "Our own script averages the atoms' charges, and gives any maximum of the density on a bond between two like atoms of a non-metal or metalloid to those atoms.", "The remaining notes are on the crystal's structure and ground state.", "In our tests on oxides, the gap in r²SCAN with a U missed measured ones by 0.5 eV on average, and was about as often too wide as too narrow.", "r²SCAN+U can choose the wrong magnetic order, or give one to a crystal that really has none."], "caution": "The crystal's structure or ground state is in some doubt; see the notes after the results.", "structure": {"cell": {"a": 4.72, "b": 6.676, "c": 8.177, "alpha": 65.84, "beta": 89.98, "gamma": 89.97}, "sites": [["Co", "2i", 0.2498, 0.2432, 0.2471], ["P", "2i", 0.2513, 0.0849, 0.6617], ["P", "2i", 0.2523, 0.4278, 0.833], ["O", "2i", 0.0605, 0.9751, 0.3361], ["O", "2i", 0.0693, 0.6199, 0.7134], ["O", "2i", 0.3784, 0.1949, 0.4745], ["O", "2i", 0.2583, 0.2709, 0.7328], ["O", "2i", 0.1243, 0.2947, 1.017], ["O", "2i", 0.4384, 0.511, 0.159], ["O", "2i", 0.4333, 0.8986, 0.791]], "relaxed_in": "r²SCAN+U (U = 2.3 eV on Co)", "starting_structure": "a calculated one from the Alexandria database"}, "values": {"mean_charges_e": {"Co": 1.85, "P": 3.9, "O": -1.38}, "charges_of_unlike_sites_e": {"O1": -1.34, "O2": -1.34, "O3": -1.34, "O4": -1.59, "O5": -1.34, "O6": -1.34, "O7": -1.34}, "mean_basin_volumes_Å3": {"Co": 6.5, "P": 2.8, "O": 14.2}}, "ground_state": {"method": "r²SCAN+U", "program": "our DFT code", "energy_above_hull_meV_per_atom": 123, "magnetic_order": "antiferromagnetic"}, "notes_on_the_results": {"notes": ["The basins leave out 5% of the cell, where the density is under 0.001 electrons per bohr³.", "The remaining notes are on the crystal's structure and ground state.", "The crystal's relaxation moved far from the starting structure.", "In r²SCAN+U, the closest state found with a higher spin on all of its Co lies 117 meV per such Co above the ground state. The balance between spin states depends strongly on the U, so the real crystal may be in another.", "Its competing phases had fewer starts in their searches, so one with Co may have a lower state too, which would raise the energy above the hull."]}, "run_times": {"this_property": ["Our DFT code, r²SCAN+U single point with Bader charges (40 atoms, 80 k-points, spin-polarised): 96 s on 16 vCPUs (Intel Xeon)."]}}